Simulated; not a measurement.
{"formula": "K2ZnSn2Se6", "space_group": "P4/ncc", "property": "relaxed structure and ground state", "method": {"name": "B3LYP", "program": "dft", "in_general": "The crystal is relaxed with density functional theory in a plane-wave PAW code, using B3LYP, a hybrid functional that was fitted to molecules, with a fifth of exact exchange, with spin. DFT starts from a learned potential's guess (PET-MAD or PET-OMat) where that lies near the starting structure, and from the starting structure too where the guess goes far. A few collinear magnetic orders are tried wherever a moment survives, and the relaxation keeps the starting symmetry unless such an order lowers it. All this is at 0 K, for perfectly ordered crystals, without zero-point energy, spin–orbit coupling, a Hubbard U or long-range dispersion forces. Here r²SCAN relaxes each crystal first and searches its magnetic orders. B3LYP then relaxes it again on a coarser k-mesh, and its energy is corrected to the usual mesh by the change that r²SCAN shows between the two. In HSE06, where we tested it, that leaves an error of about 2 meV per atom in an insulator, and up to 20 in a metal. Where both functionals give a crystal no moments and a gap of over 0.15 eV, and r²SCAN shows that the coarser mesh displaces its structure, that is corrected in the same way."}, "values": {"volume_Å3_per_atom": 34.31, "density_g_per_cm3": 3.76, "formation_energy_eV_per_atom": -0.848, "band_gap_eV": 2.78, "least_direct_gap_eV": 2.81, "magnetic_order": "none"}, "structure": {"origin_choice": 2, "cell": {"a": 8.653, "c": 20.163}, "sites": [["K", "4c", 0.25, 0.25, 0.0418], ["K", "4c", 0.25, 0.25, 0.3266], ["Zn", "4b", 0.75, 0.25, 0], ["Sn", "8e", 0.75, 0.25, 0.162], ["Se", "8f", 0.0935, 0.9065, 0.25], ["Se", "16g", 0.0807, 0.6021, 0.0818]], "relaxed_in": "B3LYP", "starting_structure": "a measured one from the Crystallography Open Database", "before_relaxation": {"space_group": "P4/ncc", "origin_choice": 2, "cell": {"a": 8.151, "c": 19.57}, "sites": [["K", "4c", 0.25, 0.25, 0.0252], ["K", "4c", 0.25, 0.25, 0.3234], ["Zn", "4b", 0.75, 0.25, 0], ["Sn", "8e", 0.75, 0.25, 0.1617], ["Se", "8f", 0.0853, 0.9147, 0.25], ["Se", "16g", 0.0711, 0.5924, 0.0815]]}}, "measured": ["Measured at an unlisted temperature: a = 8.151 Å and c = 19.570 Å (Zhou et al., Dalton Transactions, 2016; COD 7038846). The relaxed volume is 16.1% larger. In the measured cell, the relaxed fractional coordinates put the farthest atom 0.33 Å from its measured place. One K atom's nearest K in the measured crystal lies at 3.95 Å, and in the relaxed one those two lie 4.34 Å apart. Either the calculation or the measurement may be at fault, since published coordinates are often much less sure than the cell."], "notes_on_the_results": {"notes": ["Relaxed K₂ZnSn₂Se₆: space group P4/ncc, 44 atoms in the primitive cell, 34.31 Å³ per atom, 3.76 g/cm³", "Neighbours: K1 has 8 Se (4 at 3.48 and 4 at 4.01 Å). K2 has 8 Se (4 at 3.61 and 4 at 3.64 Å). Zn has 4 Se at 2.55 Å [ZnSe₄ tetrahedron, angles 99 to 115°]. Sn has 4 Se (2 at 2.53 and 2 at 2.61 Å) [SnSe₄ tetrahedron, angles 94 to 118°]. Se1 has 2 Sn at 2.61 Å (86° apart) and 2 K at 3.61 Å. Se2 has 1 Sn at 2.53 Å, 1 Zn at 2.55 Å (Sn–Se–Zn 80°) and 3 K (1 at 3.48, 1 at 3.64 and 1 at 4.01 Å). The shortest Zn–Sn distance is 3.27 Å and Sn–Sn 3.55 Å.", "Formation energy: −0.848 eV per atom, from bcc K (space group Im-3m), hcp Zn (space group P6_3/mmc), grey Sn (space group Fd-3m) and trigonal Se (space group P3_121).", "Magnetism: no moments.", "r²SCAN had relaxed the crystal to 30.78 Å³ per atom.", "Band gap (B3LYP): 2.78 eV, indirect, from a point near k = (0.24, 0.24, 0) to Γ. At their nearest, the two edges' k-points lie 0.24 Å⁻¹ apart. The least direct gap is 2.81 eV, at Γ. On this structure r²SCAN's gap is 1.99 eV, and its least direct gap is 2.01 eV. Here k is in the reciprocal axes of the conventional cell."]}, "run_times": {"this_calculation": ["The learned potential PET-MAD, first guess at the structure, which DFT may not use (44 atoms): 12 s on 4 vCPUs (Intel Xeon).", "r²SCAN single point, 3 runs (44 atoms): from 32 s to 56 s (both of those: 32 k-points) on 16 vCPUs (Intel Xeon), summing to 2.1 min.", "r²SCAN single point (44 atoms, 4 k-points): 27 s on 4 vCPUs (AMD EPYC).", "r²SCAN relaxation (44 atoms, 8 k-points, 5 steps): 51 s on 16 vCPUs (Intel Xeon).", "B3LYP relaxation (44 atoms, 4 k-points, 7 steps): 2.1 min on 32 vCPUs (Intel Xeon).", "r²SCAN single point with band energies, 2 runs (44 atoms, 8 k-points): 58 s (bands at 18 k-points) and 83 s (bands at 19 k-points) on 16 vCPUs.", "B3LYP single point with band energies (44 atoms, 4 k-points, bands at 1 k-point): 79 s on 32 vCPUs (AMD EPYC).", "Together these used 3.3 vCPU-hours."]}}